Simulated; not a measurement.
{"formula": "C19H18OS", "space_group": "P-1", "property": "band gap", "method": {"name": "HSE06, without phonons or spin–orbit coupling, but for the values that name the coupling", "program": "dft", "known_error": ""}, "notes": ["HSE06's band edges were sought on its k-mesh, at points where the ground state's bands lie at or near their edges, and where its own levels pointed to a narrower gap. So a place that symmetry doesn't fix is usually taken from those bands, and is only rough.", "Coordinates of k are in the reciprocal axes of the conventional cell."], "values": {"band_gap_eV": 3.1, "gap_type": "indirect", "valence_top_at": "zone-boundary point k = (0, 0.5, −0.5)", "conduction_bottom_at": "near k = (−0.17, 0.22, 0.36)", "least_direct_gap_eV": 3.16, "least_direct_gap_at": "near k = (0.14, 0.5, −0.33)", "band_gap_with_spin_orbit_eV": 3.1}, "structure": {"cell": {"a": 5.493, "b": 10.176, "c": 13.783, "alpha": 109.77, "beta": 96.11, "gamma": 91.31}, "sites": [["C", "2i", 0.009, 0.1058, 0.4056], ["C", "2i", 0.0703, 0.0022, 0.6843], ["C", "2i", 0.1603, 0.3949, 0.5655], ["C", "2i", 0.1926, 0.1869, 0.3813], ["C", "2i", 0.2154, 0.1223, 0.2774], ["C", "2i", 0.2289, 0.2431, 0.7915], ["C", "2i", 0.2286, 0.7323, 0.0077], ["C", "2i", 0.2478, 0.1192, 0.7087], ["C", "2i", 0.2475, 0.5234, 0.2325], ["C", "2i", 0.2691, 0.1172, 0.1007], ["C", "2i", 0.2806, 0.7347, 0.8286], ["C", "2i", 0.3588, 0.1559, 0.2062], ["C", "2i", 0.371, 0.7714, 0.9335], ["C", "2i", 0.3934, 0.3571, 0.8107], ["C", "2i", 0.4021, 0.1529, 0.0324], ["C", "2i", 0.3959, 0.774, 0.3311], ["C", "2i", 0.4119, 0.7704, 0.7596], ["C", "2i", 0.4402, 0.1118, 0.6481], ["C", "2i", 0.4178, 0.6484, 0.2504], ["H", "2i", -0.0264, 0.4054, 0.5342], ["H", "2i", 0.0551, 0.8762, 0.5201], ["H", "2i", 0.0324, 0.7195, 0.981], ["H", "2i", 0.0806, 0.2504, 0.8386], ["H", "2i", 0.0561, 0.5491, 0.2242], ["H", "2i", 0.0921, 0.06, 0.0736], ["H", "2i", 0.1013, 0.68, 0.8007], ["H", "2i", 0.1616, 0.3224, 0.6082], ["H", "2i", 0.2394, 0.4965, 0.6182], ["H", "2i", 0.2843, 0.6336, 0.016], ["H", "2i", 0.2598, 0.8113, 0.0853], ["H", "2i", 0.2724, 0.4859, 0.2985], ["H", "2i", 0.2482, 0.7812, 0.3786], ["H", "2i", 0.2801, 0.437, 0.1633], ["H", "2i", 0.3307, 0.1199, 0.9507], ["H", "2i", 0.3322, 0.7456, 0.6796], ["H", "2i", 0.3733, 0.4536, 0.8737], ["H", "2i", 0.4624, 0.0149, 0.586], ["O", "2i", 0.0548, 0.0067, 0.2378], ["S", "2i", 0.3558, 0.3399, 0.4637]], "relaxed_in": "r²SCAN+rVV10", "starting_structure": "a measured one from the Crystallography Open Database"}, "ground_state": {"method": "r²SCAN+rVV10", "program": "dft", "energy_above_hull_meV_per_atom": 150, "band_gap_eV": 2.46, "magnetic_order": "none"}, "notes_on_the_results": {"notes": ["Spin–orbit coupling doesn't change the gap in r²SCAN on this structure, and so is taken not to change HSE06's.", "The remaining notes are on the crystal's structure and ground state.", "Its volume ends 8% smaller than in the measured structure from which it began. The calculation leaves out thermal and zero-point expansion."]}, "run_times": {"this_property": ["HSE06 single point with band energies (78 atoms, 12 k-points, bands at 7 k-points): 63 s on 32 vCPUs (Intel Xeon).", "r²SCAN single point, 2 runs (78 atoms): 15 s (16 k-points) and 58 s (72 k-points) on 16 vCPUs (Intel Xeon).", "r²SCAN single point with band energies, 2 runs (78 atoms, 16 k-points): 51 s (bands at 75 k-points) and 85 s (bands at 87 k-points) on 16 vCPUs (Intel Xeon).", "r²SCAN+SOC single point with band energies (78 atoms, 16 k-points, with a search for the band edges over many further k-points): 87 s on 16 vCPUs (Intel Xeon).", "Together these used 1.9 vCPU-hours.", "Of these, the runs added for a study of the band edges with spin–orbit coupling (methods run: r²SCAN, r²SCAN+SOC) used 79 vCPU-minutes.", "A calculation may also rest on runs that weren't added for it."]}}